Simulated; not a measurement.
{"formula": "V2MoIr", "space_group": "P4/mmm", "property": "magnetic ordering temperature, exchange couplings and magnons", "method": {"name": "r²SCAN linear response, with a classical Monte Carlo", "program": "The DFT code and UppASD 6.0.2"}, "notes": ["The spins are turned slightly, with all the electrons free to relax, and the energy is mapped on E = −Σ J e·e over pairs of unit vectors, so a positive J favours parallel spins.", "The Curie–Weiss temperature is much rougher than an ordering temperature, and can have the wrong sign where couplings compete.", "A coupling's neighbours are the number of such pairs that an atom of its first site has, on average.", "The values leave out spin–orbit coupling."], "caution": "Some of these results are doubtful; see the notes after them.", "structure": {"cell": {"a": 4.297, "c": 3.029}, "sites": [["V", "2e", 0, 0.5, 0.5], ["Mo", "1a", 0, 0, 0], ["Ir", "1c", 0.5, 0.5, 0]], "relaxed_in": "r²SCAN", "starting_structure": "a calculated one from the Alexandria database"}, "values": {"curie_temperature_K": 207, "mean_field_temperature_K": 230, "curie_weiss_temperature_K": 230, "model_keeps_the_order": true, "magnon_bandwidth_meV": 450, "mean_spins_with_what_they_induce_μB": {"V": 0.42}, "chief_couplings": [{"pair": "V–V", "distance_Å": 3.04, "neighbours": 6, "J_meV": 4.91}, {"pair": "V–V", "distance_Å": 4.29, "neighbours": 2, "J_meV": 2.23}, {"pair": "V–V", "distance_Å": 4.29, "neighbours": 2, "J_meV": -1.0}, {"pair": "V–V", "distance_Å": 4.29, "neighbours": 8, "J_meV": 0.23}, {"pair": "V–V", "distance_Å": 5.26, "neighbours": 4, "J_meV": 3.44}, {"pair": "V–V", "distance_Å": 5.26, "neighbours": 4, "J_meV": 0.35}, {"pair": "V–V", "distance_Å": 6.06, "neighbours": 2, "J_meV": -1.28}, {"pair": "V–V", "distance_Å": 6.79, "neighbours": 8, "J_meV": -0.14}, {"pair": "V–V", "distance_Å": 6.79, "neighbours": 8, "J_meV": -0.08}, {"pair": "V–V", "distance_Å": 6.79, "neighbours": 8, "J_meV": 0.0}, {"pair": "V–V", "distance_Å": 7.43, "neighbours": 16, "J_meV": 0.25}, {"pair": "V–V", "distance_Å": 7.43, "neighbours": 8, "J_meV": 0.13}, {"pair": "V–V", "distance_Å": 10.51, "neighbours": 4, "J_meV": 0.38}, {"pair": "V–V", "distance_Å": 10.51, "neighbours": 4, "J_meV": 0.22}]}, "ground_state": {"method": "r²SCAN", "program": "dft", "energy_above_hull_meV_per_atom": 59, "magnetic_order": "ferrimagnetic"}, "notes_on_the_results": {"notes": ["In this calculation it is a metal. The moment on Mo (0.33 μB) counts as induced, and not as a spin. Induced moments are by Hirshfeld's partitioning.", "All of one atom's couplings add up to: V +59.4 meV. The model fades them out between 12 and 24 Å, and each sum is of the faded ones, though the chief couplings are given whole.", "In the model this order is stable against every small turn, so no spiral, canting or other order lies lower.", "Moments this small change their size as they turn, which the model leaves out, so the temperatures may be wrong by a factor of two or more.", "The magnons are from linear spin-wave theory without anisotropy, and the stiffness D of ħω = Dq² is 1700 meV Å². That is an exchange stiffness A of 10 pJ/m. But the long waves depend too much on distant couplings for that to be given as a value. The higher magnons would be broadened by the electrons' spin flips. The model holds these small moments at a fixed size, so its magnons may be far off.", "The response is on a k-mesh of 1,728 points, with a smearing of 0.1 eV.", "A metal's distant couplings converge slowly. In our test on 142 metals of up to 16 atoms, by the force theorem, a k-mesh 1.5 times as fine, with the couplings faded out by 36 Å, changed the mean-field temperature by a median 1%. It changed those stiffnesses and magnon speeds that we would give as values by a median 3%, and one in ten by over 14%, and it reversed the order's stability against small turns in 9 of the metals.", "The remaining notes are on the crystal's structure and ground state.", "Another structure of this formula, one built by analogy with a form of Ta₂MoIr, in space group Fm-3m, lies 29 meV per atom below the crystal.", "DFT often gives a metal weak moments that the real one lacks, so this one's may not be real."]}, "run_times": {"this_property": ["r²SCAN single point (4 atoms, 250 k-points, spin-polarised, light settings): 6 s on 4 vCPUs (Intel Xeon).", "r²SCAN single point with exchange couplings (4 atoms, 1,728 k-points, spin-polarised): 8.5 min on 4 vCPUs (Intel Xeon).", "UppASD, classical Heisenberg Monte Carlo temperature scan with the model's ground state and spin waves (2 spins and 2,102 couplings per cell, supercells of some thousands of spins): 6.8 min on 4 vCPUs (AMD EPYC).", "Together these used 62 vCPU-minutes."]}}